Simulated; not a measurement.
{"formula": "BaSmCuO2(BO3)", "space_group": "P4bm", "property": "refractive index and optical absorption", "method": {"name": "r²SCAN by independent particles, moved to HSE06's gap, without excitons, local fields, phonons or spin–orbit coupling", "program": "our DFT code", "known_error": "We have no test on magnets or with 4f electrons held in the core, and in our tests on 54 other crystals with direct gaps over 1.2 eV, it missed the refractive index measured below the gap by 3% on average."}, "notes": ["The onsets share the error of HSE06's gap. In our tests on nine magnetic oxides of copper, HSE06's gap was always wider than the measured one, by 1.4 eV on average.", "The remaining notes are on the crystal's structure and ground state.", "Sm is calculated as trivalent, with its 4f electrons held in the core, so their moment and levels are left out. Its PAW file is pslibrary's, regenerated with an added f projector that was set by agreement with VASP.", "Sm's empty 4f level may really lie below the conduction band, and narrow the gap.", "r²SCAN can choose the wrong magnetic order, or give one to a crystal that really has none."], "caution": "The crystal's structure or ground state is in some doubt; see the notes after the results.", "structure": {"cell": {"a": 5.484, "c": 7.468}, "sites": [["Ba", "2a", 0, 0, 0], ["Sm", "2a", 0, 0, 0.4926], ["Cu", "2b", 0.5, 0, 0.2751], ["B", "2b", 0.5, 0, 0.7547], ["O", "2b", 0.5, 0, 0.9401], ["O", "4c", 0.1563, 0.6563, 0.6661], ["O", "4c", 0.2525, 0.7525, 0.2903]], "relaxed_in": "r²SCAN", "starting_structure": "a calculated one from the Materials Project"}, "values": {"refractive_index_at_long_wavelengths": 2.02, "electronic_permittivity": 4.09, "refractive_index_at_589_nm": 2.11, "refractive_index_at_589_nm_by_polarisation": {"across c": 2.22, "along c": 1.86}, "birefringence_at_long_wavelengths": 0.262, "birefringence_at_589_nm": 0.353, "abbe_number": 14, "onset_of_direct_absorption_at_1_per_μm_eV": 3.72, "onset_above_band_gap_eV": 0.84, "onset_of_direct_absorption_at_10_per_μm_eV": 3.72, "direct_absorption_at_589_nm_per_μm": 0, "efficiency_of_an_ideal_solar_cell_0.5_μm_thick_by_direct_absorption_percent": 0.4}, "ground_state": {"method": "r²SCAN", "program": "our DFT code", "energy_above_hull_meV_per_atom": 0, "magnetic_order_without_4f_moments": "antiferromagnetic"}, "notes_on_the_results": {"notes": ["Every transition is moved up by 2.36 eV, which makes the least direct gap 3.72 eV, as in HSE06. The band gap in HSE06 is 2.88 eV, and without phonons nothing is absorbed between the two.", "The transition across r²SCAN's least direct gap, at A, is forbidden or nearly so: its Kane energy 2|p|²/m is under 0.01 eV. No transition at that point up to 3.0 eV higher has a mean Kane energy of 1 eV. But absorption is strong just above that gap, so the transition across the least direct gap doesn't describe the edge.", "Some polarisation reaches 1 per μm at 3.72 eV, and at 5.22 eV all of them do, a spread of 1.50 eV. By axis, it is first reached at 3.72 eV across c and 5.22 eV along c.", "Up to 11 eV, the mean ε₂, smoothed by 0.1 eV, has peaks of 8.6 at 3.8 eV and 0.78 at 5.8 eV.", "Sunlight (AM1.5G) offers 2.5 mA/cm² above the band gap of 2.88 eV, of which a film 500 nm thick on a mirror, with no reflection at its front, absorbs 0.2 by direct transitions. With only the radiative loss of a perfect absorber with that gap, a film's efficiency would be 0.4%. With so indirect a gap a real film also absorbs with a phonon's help, as silicon does, and could be far more efficient. That is as uncertain as the absorption near the edge.", "The shift exceeds the gap that it corrects, so the strength of the absorption near the edge is uncertain. Where that absorption is strong, the index is uncertain too, even at long wavelengths. In a magnet one shift for all transitions is crude, and those within an ion's own shell, which colour many such crystals, are missing. Local fields, which are strong in a molecule or a molecular ion, would lower the index most along its bonds, and can halve the birefringence. The 4f electrons of Sm are held in the core, so every transition from or to them is missing, and the real crystal can absorb light below these onsets.", "The remaining notes are on the crystal's structure and ground state.", "Without a U, the gap in r²SCAN of a compound with moments on an open d shell can be several times too narrow."]}, "run_times": {"this_property": ["Our DFT code, HSE06 single point with band energies (18 atoms, 32 k-points, bands at 1 k-point, spin-polarised): 5.2 min on 16 vCPUs (Intel Xeon).", "Our DFT code, r²SCAN single point with independent-particle optics (18 atoms, 245 k-points, 144 bands, k·p interpolation between the k-points, spin-polarised): 98 s on 16 vCPUs (Intel Xeon).", "Our DFT code, r²SCAN single point with independent-particle optics (18 atoms, 245 k-points, 1 k-point for the optics, 43 empty bands, spin-polarised): 2.1 min on 16 vCPUs (Intel Xeon).", "Together these used 2.4 vCPU-hours."]}}